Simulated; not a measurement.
{"formula": "Ir2Cu3Zn3", "space_group": "Pmmm", "property": "plasma frequency and Fermi velocity", "method": {"name": "r²SCAN", "program": "The DFT code and BoltzTraP2 26.3.1", "known_error": "In our tests on 28 metals, its plasma frequencies missed the measured ones by 13% in the median and were mostly too high, most of all in the magnets Fe and FeSn, at 1.7 and 2.6 times the measured."}, "notes": ["BoltzTraP2 interpolated the bands from 340 irreducible k-points. The sums over the Fermi surface are at 300 K, without spin–orbit coupling. The plasma frequency is Drude's, unscreened. All electrons are taken to have one mean free path λ, which isn't calculated. Correlations that make electrons heavier are left out."], "structure": {"cell": {"a": 4.054, "b": 4.095, "c": 6.2}, "sites": [["Ir", "2q", 0, 0, 0.2495], ["Cu", "1e", 0, 0.5, 0], ["Cu", "2t", 0.5, 0.5, 0.2434], ["Zn", "1b", 0.5, 0, 0], ["Zn", "1d", 0.5, 0, 0.5], ["Zn", "1g", 0, 0.5, 0.5]], "relaxed_in": "r²SCAN", "starting_structure": "a calculated one from the Alexandria database"}, "values": {"plasma_frequency_eV": 5.76, "rms_fermi_velocity_1e5_m_per_s": 8.05, "resistivity_times_mean_free_path_1e-16_ohm_m2": 12.4, "lowest_plasma_frequency_eV": 4.24, "highest_plasma_frequency_eV": 6.58, "resistivity_times_mean_free_path_along_best_axis_1e-16_ohm_m2": 10.0, "resistivity_times_mean_free_path_along_worst_axis_1e-16_ohm_m2": 23.1}, "ground_state": {"method": "r²SCAN", "program": "dft", "energy_above_hull_meV_per_atom": 11, "magnetic_order": "none"}, "notes_on_the_results": {"notes": ["The plasma frequency is 6.58 eV along a, 6.18 along b and 4.24 along c, with a root mean square of 5.76. On their own k-mesh, these sums have 0.25 states per eV and atom at the Fermi level.", "The resistivity times λ is 10.0 × 10⁻¹⁶ Ω m² along b, 10.1 along a and 23.1 along c, with a harmonic mean of 12.4."]}, "run_times": {"this_property": ["r²SCAN single point with band energies (8 atoms, 400 k-points, bands at 135 k-points): 21 s on 4 vCPUs (AMD EPYC).", "r²SCAN single point with band energies, 2 runs (8 atoms, 400 k-points): 10 s (bands at 340 k-points) and 11 s (bands at 320 k-points) on 16 vCPUs (AMD EPYC).", "BoltzTraP2, band interpolation and Boltzmann transport, 2 runs (8 atoms, 5 bands): 15 s (135 irreducible k-points) and 16 s (340 irreducible k-points) on 4 vCPUs (AMD EPYC).", "Together these used 9.1 vCPU-minutes."]}}